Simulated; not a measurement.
{"step": "cyclo[CH(SiI)CHCHCHCH]* → (Cp)* + SiI*", "abbreviations": {"Cp": "cyclopentadienyl, C5H5"}, "face": "δ-Ni₂Si(100)", "about": "Part of a network of reactions for the thermal atomic layer deposition of Ni2Si on itself. The slab was cut from the crystal at rev-vdW-DF2's lattice (a = 5.016, b = 3.715, c = 7.040 Å), and is 6.9 Å thick, with its lowest 44% of atoms held and Ni outermost. In rev-vdW-DF2 it had the lowest surface energy, by only 1 to 3%, of 57 endings of 9 low-index faces that aren't polar, each in its smallest cell, at chemical potentials midway between those of the film's equilibria with its two neighbouring solids. In rev-vdW-DF2's tests of this slab with Cl, CO and an adatom, a finer k-mesh than the energies' moved an energy of adsorption by up to 0.007 eV (0.5%), a wider cell (where the site was the same) by 0.009 eV (0.7%), and more held layers by 0.07 eV (5.0%), where the percentages are of those energies' mean size. The film is taken to be this form of the crystal, though it may grow in another, or be amorphous.", "method": "Plane-wave PAW DFT in our DFT code. rev-vdW-DF2 made the structures and vibrations, from starts that learned potentials proposed, and r²SCAN+rVV10, optB88-vdW and RPBE are single points on those structures. optB88-vdW is close kin to rev-vdW-DF2, so their agreement shows little, and RPBE has no dispersion, so it binds large fragments too weakly. A star marks what is adsorbed. Each fragment is alone in its cell on a clean face, where a film that grows is crowded and rough. Energies are electronic, with no zero-point energy unless they say so. The slab is Ni48Si24, with its lowest 32 atoms held, in a cell of 1.05 nm² by 22.5 Å, with a dipole correction. Its k-mesh is 2×2 shifted for structures and 3×3 for energies, which are extrapolated from a Gaussian smearing of 0.2 eV. Each energy had a search for lower electronic states. rev-vdW-DF2's also tested for a magnet, and the other methods have spin only where it found one. Wavenumbers are with the slab held still, so by the reduced mass the stretch of a bond to one of its atoms is too low, by up to about half where that atom is much the lighter. Reactants and products are each at their lowest found, and apart, from runs that aren't among those timed here. Atoms count as bonded within 1.22 times the sum of their covalent radii plus 0.1 Å, and hollows of different stacking aren't told apart.", "search": "The learned potential PET-MAD began 18 scans and 40 guesses with the bonds half made, and refined the lowest, which it also tried at 24 other places. Another learned potential climbed from 32 copies of the lowest tops. DFT tried 1 of the lowest paths, and a lower one may exist. Moves between sites and conformers are taken to be faster than the step. One calculator jumped between all these structures, which is the likely cause of any warning on its trajectory's energy.", "known_errors": ["Against 15 barriers of small molecules on Ru, Rh, Ir and NiAl, derived from measurements (three are those of functionals that match molecular beams, one of them RPBE), the mean absolute error was 0.41 eV (46% of the mean size) in rev-vdW-DF2, 0.50 (55%) in r²SCAN+rVV10, 0.35 (39%) in optB88-vdW and 0.16 (18%) in RPBE. On average rev-vdW-DF2 put the 7 from the gas 0.56 eV (77%) too low, the 5 splittings on the surface 0.29 eV (31%) too low and the 3 recombinations 0.28 eV (22%) too high. In rev-vdW-DF2, 29 differences between them of over 0.2 eV (0.87 on average) were 58% off, and 86% had the right sign. So rev-vdW-DF2 missed our pass mark (0.2 eV and 25%, with differences under 50% off and 85% right in sign). RPBE met it. Trends between faces are barely tested. No measured case had a halogen, a precursor or a large ligand, or was on Mo or a silicide.", "A random 162 steps were searched again on PET-MAD alone, about three times as hard and from another seed. In rev-vdW-DF2 its top was over 0.1 eV lower (about 14% of a typical barrier) in 24, and that much higher in 11. Only 10 of the lower ones were converged saddles that lead to the products, and those were at most 0.5 eV lower.", "As a test of the program alone, VASP made r²SCAN+rVV10 single points on the same structures for 1099 steps of smaller fragments without spin. Its barriers differed from our DFT code's by a mean 0.004 eV (0.6% of their mean size), and by at most 0.03."], "outcome": "The top is a saddle that was converged on DFT's forces, with a negative curvature along its mode. DFT relaxations from its two sides gave the structures before and after it. Those could stop at 0.05 eV/Å, so either may be a shelf and no true minimum.", "top_above_the_reactants_eV": {"rev-vdW-DF2": 0.58, "r²SCAN+rVV10": 0.63, "optB88-vdW": 0.61, "RPBE": 0.63, "range": "0.05 eV, 8% of their mean size (0.05 eV without RPBE)"}, "reaction_energy_eV": {"rev-vdW-DF2": -0.04, "r²SCAN+rVV10": 0.02, "optB88-vdW": -0.05, "RPBE": 0.0, "range": "0.07 eV, of values near zero (0.07 eV without RPBE)", "signs": "too near zero to tell"}, "rates": {"about": "By transition-state theory, at kT/h over the highest in free energy of the top and the two sides, with no tunnelling, diffusion or count of equivalent paths. Where two fragments meet, a constant is per site, and is to be multiplied by both coverages. The adsorbate's atoms vibrate harmonically on a rigid slab, with imaginary modes and those under 50 cm⁻¹ raised to that, which understates the entropy of what is loosely bound.", "°C": [200, 300, 400], "forward": {"rev-vdW-DF2_zero_point_change_to_the_top_eV": -0.07, "rev-vdW-DF2_prefactor_over_the_top_at_300_°C_per_s": "1.4e+13", "log10_rate_constant_per_s": {"rev-vdW-DF2": [7.6, 8.6, 9.4], "r²SCAN+rVV10": [7.1, 8.2, 9.0], "optB88-vdW": [7.3, 8.4, 9.2], "RPBE": [7.1, 8.2, 9.0], "range": [0.5, 0.4, 0.4], "range_without_RPBE": [0.5, 0.4, 0.4]}}, "backward": {"rev-vdW-DF2_zero_point_change_to_the_top_eV": -0.03, "rev-vdW-DF2_prefactor_over_the_top_at_300_°C_per_s": "7.5e+11", "log10_rate_constant_per_s": {"rev-vdW-DF2": [5.6, 6.7, 7.5], "r²SCAN+rVV10": [5.8, 6.8, 7.5], "optB88-vdW": [5.2, 6.4, 7.2], "RPBE": [5.5, 6.6, 7.4], "range": [0.6, 0.4, 0.3], "range_without_RPBE": [0.6, 0.4, 0.3]}}}, "in_rev-vdW-DF2": {"apart": {"cyclo[CH(SiI)CHCHCHCH]*": "I to 1 Ni; Si to 3 Ni and 2 Si; C to 1 Ni (×4)", "(Cp)*": "C to 1 Ni (×5)", "SiI*": "Si to 3 Ni and 1 Si; I to 2 Ni"}, "along_the_path": {"before": {"eV_against_the_top_on_the_structures_mesh": -0.61, "parting_Si2–C3_Å": 1.96, "bonded": "I to 1 Ni; Si to 3 Ni and 2 Si; C to 1 Ni (×4)"}, "top": {"eV_against_the_top_on_the_structures_mesh": 0.0, "parting_Si2–C3_Å": 2.79, "bonded": "I to 1 Ni; Si to 3 Ni and 2 Si; C to 1 Ni (×2); C to 2 Ni (×2)"}, "after": {"eV_against_the_top_on_the_structures_mesh": -0.54, "parting_Si2–C3_Å": 4.67, "bonded": "I to 1 Ni; Si to 3 Ni and 1 Si; C to 1 Ni (×5)"}}, "at_the_top": {"bonds_to_the_slab_Å": {"I1–Ni(s)": [2.57], "Si2–Ni(s)": [2.2, 2.29, 2.43], "Si2–Si(s)": [2.75, 2.91], "C5–Ni(s)": [2.14], "C7–Ni(s)": [2.15, 2.22], "C9–Ni(s)": [2.15, 2.23], "C11–Ni(s)": [2.16]}, "own_bonds_Å": {"I1–Si2": 2.75, "C3–C5": 1.44, "C5–C7": 1.46, "C7–C9": 1.51, "C3–C11": 1.43, "C9–C11": 1.46}, "bader_charge_e": -0.27, "bader_charges_e": {"I1": -0.3, "Si2": 0.52, "C3": -0.1, "C5": -0.1, "C7": -0.21, "C9": -0.21, "C11": -0.1}, "work_function_eV": {"clean": 4.95, "with_it": 4.55}, "d_band_centre_of_the_bonded_atoms_when_clean_eV": -1.5, "largest_move_of_a_slab_atom_Å": 0.47, "wavenumbers_cm-1": "151i 25 43 107 128 143 215 217 227 285 310 319 562 569 636 732 762 777 815 852 892 928 935 988 1010 1025 1157 1184 1278 1326 1339 2654 2678 3077 3084 3096", "structure_Å": "I1 0.00 0.00 2.65; Si2 -2.14 0.68 1.06; C3 -3.84 -1.28 2.08; H4 -3.29 -0.72 2.84; C5 -3.53 -2.64 1.76; H6 -2.67 -3.17 2.18; C7 -4.75 -3.32 1.33; H8 -4.99 -4.32 1.78; C9 -5.84 -2.27 1.34; H10 -6.83 -2.56 1.79; C11 -5.22 -1.03 1.77; H12 -5.78 -0.19 2.20; Ni(s) -0.21 -0.11 0.10; Ni(s) -2.23 0.42 -1.36; Si(s) -0.66 2.12 -0.76; Si(s) -4.46 0.88 -0.70; Ni(s) -2.90 2.47 0.02; Ni(s) -3.33 -3.27 -0.28; Ni(s) -5.05 -5.09 0.03; Ni(s) -5.88 -0.85 -0.28; Ni(s) -7.60 -2.66 0.02"}}, "doubts": ["Some of these results are doubtful; see the notes after them."], "notes_on_the_results": {"doubts": ["SiI* is 0.16 eV higher in rev-vdW-DF2 in the lowest pose found with no bond past the usual limit."]}, "run_times": ["a search for a fragment's poses with the learned potential PET-MAD (84 atoms): 642 s on 16 vCPUs (AMD EPYC).", "a search for a step's saddles with the learned potential PET-MAD (84 atoms): 1,613 s on 16 vCPUs (AMD EPYC).", "rev-vdW-DF2 search for a saddle and its ends in our DFT code, with the learned potential PET-MAD choosing the steps (84 atoms): 525 s on 16 vCPUs (Intel Xeon).", "rev-vdW-DF2 relaxation of a slab in our DFT code (72 atoms): 23 s on 16 vCPUs (AMD EPYC).", "rev-vdW-DF2 single point on a slab in our DFT code, with a search for lower electronic states, 3 runs (72 to 84 atoms): 21 to 217 s each on 16 vCPUs (AMD EPYC).", "r²SCAN+rVV10 single point on a slab in our DFT code, with a search for lower electronic states, 2 runs (72 to 84 atoms): 89 to 260 s each on 16 vCPUs (AMD EPYC, Intel Xeon).", "optB88-vdW single point on a slab in our DFT code, with a search for lower electronic states, 2 runs (72 to 84 atoms): 32 to 240 s each on 16 vCPUs (AMD EPYC, Intel Xeon).", "RPBE single point on a slab in our DFT code, with a search for lower electronic states, 2 runs (72 to 84 atoms): 26 to 32 s each on 16 vCPUs (AMD EPYC).", "searches for saddles and their ends with a learned potential, and not DFT (84 atoms): 9 s on one shared H100.", "rev-vdW-DF2 force constants of an adsorbate by finite differences in our DFT code, 2 runs (84 atoms): 631 to 880 s each on 16 vCPUs (Intel Xeon)."]}